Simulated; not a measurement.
{"formula": "Cs2CeI6", "space_group": "Fm-3m", "property": "refractive index and optical absorption", "method": {"name": "r²SCAN+rVV10 by independent particles, moved to HSE06's gap, without excitons, local fields, phonons or spin–orbit coupling", "program": "dft", "known_error": "In our tests on 54 crystals with direct gaps over 1.2 eV, it missed the refractive index measured below the gap by 3% on average, while Abbe numbers were about a quarter too high, and absorption near the edge was often only half the measured."}, "notes": ["The onsets share the error of HSE06's gap. In our three tests on gaps that end in an empty f level, HSE06 without spin–orbit coupling lay 0 to 1.1 eV above the measured optical gap.", "The remaining notes are on the crystal's structure and ground state.", "r²SCAN leaves the 4f electron of trivalent Ce at the Fermi level, which can make an insulator a metal. A partly filled 4f shell has several states in r²SCAN, and a calculation can end in one that is up to 0.1 eV per atom above the lowest.", "With spin–orbit coupling a gap in r²SCAN+rVV10 is usually too narrow, so it needn't be nearer the real one than the gap without."], "caution": "Some of these results are doubtful; see the notes after them.", "structure": {"cell": {"a": 11.815}, "sites": [["Cs", "8c", 0.25, 0.25, 0.25], ["Ce", "4a", 0, 0, 0], ["I", "24e", 0.2544, 0, 0]], "relaxed_in": "r²SCAN+rVV10", "starting_structure": "a calculated one, made by putting other elements into a structure from the Materials Project or the Crystallography Open Database and relaxing it with the learned potential PET-OMat"}, "values": {"refractive_index_at_long_wavelengths": 2.1, "electronic_permittivity": 4.4, "refractive_index_at_589_nm": 2.49, "abbe_number": null, "onset_of_direct_absorption_at_1_per_μm_eV": 2.02, "onset_above_band_gap_eV": 0.23, "onset_of_direct_absorption_at_10_per_μm_eV": 2.25, "direct_absorption_at_589_nm_per_μm": 6.5, "efficiency_of_an_ideal_solar_cell_0.5_μm_thick_by_direct_absorption_percent": 19.5}, "ground_state": {"method": "r²SCAN+rVV10", "program": "dft", "energy_above_hull_meV_per_atom": 0, "magnetic_order": "none"}, "notes_on_the_results": {"notes": ["Every transition is moved up by 0.92 eV, which makes the least direct gap 1.84 eV, as in HSE06. The band gap in HSE06 is 1.79 eV, and without phonons nothing is absorbed between the two.", "The transition across r²SCAN+rVV10's least direct gap, at Γ, is forbidden or nearly so: its Kane energy 2|p|²/m is under 0.01 eV. The first transition at that point whose mean Kane energy is 1 eV or more lies 2.90 eV higher.", "Up to 9 eV, the mean ε₂, smoothed by 0.1 eV, has 5 peaks, of which the lowest in energy and the most prominent are 3.1 at 2.7 eV, 3.4 at 5.1 eV, 6.7 at 7.8 eV and 5.4 at 8.5 eV.", "Light of 589 nm lies above the direct gap, so the index there is the real part of a complex one, which we haven't tested and which can change fast with the wavelength. The index doesn't rise from 656 nm to 486, where it is 2.37 and 2.34, so it has no Abbe number.", "Sunlight (AM1.5G) offers 20.0 mA/cm² above the band gap of 1.79 eV, of which a film 500 nm thick on a mirror, with no reflection at its front, absorbs 14.3 by direct transitions. With only the radiative loss of a perfect absorber with that gap, a film's efficiency would be 19.5%. That is as uncertain as the absorption near the edge.", "The shift exceeds the gap that it corrects, so the strength of the absorption near the edge is uncertain. If p, d or f levels of I form a band edge, spin–orbit coupling mixes them, which can brighten a weak or forbidden transition, though not one that parity forbids. r²SCAN+rVV10 misplaces the f levels of Ce, so the transitions from or to them are unreliable.", "Spin–orbit coupling, which is left out, narrows the least direct gap by 0.14 eV, and may move the onsets by as much.", "The remaining notes are on the crystal's structure and ground state.", "At its size, the gap in r²SCAN+rVV10 is typically 20 to 40% too narrow, by our tests, and can be under half the real one.", "Its Ce comes out tetravalent, with no moment, which is doubtful in a compound without N, O, F or Cl: in our tests Ce was trivalent in all 30 such compounds that had a gap and a measured structure, though most of their formulas ask for that. So the real crystal, if it exists, may have moments on Ce, and then a narrower gap or none, whatever the method's usual error."]}, "run_times": {"this_property": ["HSE06 single point (9 atoms, 4×4×4 k-mesh): 46 s on 16 vCPUs (Intel Xeon).", "r²SCAN+rVV10 single point with independent-particle optics (9 atoms, 5×5×5 k-mesh, 146 bands, k·p interpolation between the k-points): 82 s on 4 vCPUs (Intel Xeon).", "r²SCAN+rVV10 single point with independent-particle optics (9 atoms, 5×5×5 k-mesh, 1 k-point for the optics, 30 empty bands): 45 s on 4 vCPUs (Intel Xeon).", "Together these used 21 vCPU-minutes."]}}